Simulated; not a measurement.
{"formula": "Ti2Pd3Al", "space_group": "Cmmm", "property": "plasma frequency and Fermi velocity", "method": {"name": "r²SCAN", "program": "The DFT code and BoltzTraP2 26.3.1", "known_error": "In our tests on 28 metals, its plasma frequencies missed the measured ones by 13% in the median and were mostly too high, most of all in the magnets Fe and FeSn, at 1.7 and 2.6 times the measured."}, "notes": ["BoltzTraP2 interpolated the bands from 700 irreducible k-points. The sums over the Fermi surface are at 300 K, without spin–orbit coupling. The plasma frequency is Drude's, unscreened. All electrons are taken to have one mean free path λ, which isn't calculated. Correlations that make electrons heavier are left out.", "These are the figures of the magnetic order that is given, and can change much with that order.", "The remaining notes are on the crystal's structure and ground state.", "r²SCAN can give a metal moments that are too large, or that the real one lacks, and can choose the wrong order."], "caution": "The crystal's structure or ground state is in some doubt; see the notes after the results.", "values": {"plasma_frequency_eV": 2.92, "rms_fermi_velocity_1e5_m_per_s": 2.69, "resistivity_times_mean_free_path_1e-16_ohm_m2": 16.6, "lowest_plasma_frequency_eV": 2.3, "highest_plasma_frequency_eV": 3.27, "resistivity_times_mean_free_path_along_best_axis_1e-16_ohm_m2": 13.1, "resistivity_times_mean_free_path_along_worst_axis_1e-16_ohm_m2": 28.7}, "structure": {"cell": {"a": 4.127, "b": 12.35, "c": 7.125}, "sites": [["Ti", "2a", 0, 0, 0], ["Ti", "2d", 0, 0, 0.5], ["Ti", "4i", 0, 0.3348, 0], ["Pd", "4l", 0, 0.5, 0.2693], ["Pd", "8n", 0, 0.1666, 0.2699], ["Al", "4j", 0, 0.3317, 0.5]], "relaxed_in": "r²SCAN", "starting_structure": "a calculated one from the Alexandria database"}, "ground_state": {"method": "r²SCAN", "program": "dft", "energy_above_hull_meV_per_atom": 26, "magnetic_order": "antiferromagnetic", "kind_of_order_is_decided_in_this_method": false}, "notes_on_the_results": {"notes": ["The plasma frequency is 3.27 eV along a, 3.10 along b and 2.30 along c, with a root mean square of 2.92. On their own k-mesh, these sums have 0.68 states per eV and atom at the Fermi level.", "The resistivity times λ is 13.1 × 10⁻¹⁶ Ω m² along a, 14.4 along b and 28.7 along c, with a harmonic mean of 16.6.", "The remaining notes are on the crystal's structure and ground state.", "The magnetic order is undecided, since the lowest states are too close to rank with confidence."]}, "run_times": {"this_property": ["r²SCAN single point with band energies, 13 runs (24 atoms, 288 k-points, spin-polarised): from 58 s (bands at 50 k-points) to 2.0 min (bands at 160 k-points) on 16 vCPUs (AMD EPYC), summing to 21 min.", "BoltzTraP2, band interpolation and Boltzmann transport, 4 runs (24 atoms): from 5 s (28 bands, 50 irreducible k-points) to 11 s (30 bands, 700 irreducible k-points) on 4 vCPUs (AMD EPYC), summing to 29 s.", "Together these used 5.7 vCPU-hours."]}}